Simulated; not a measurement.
{"formula": "Cs2PdSe8", "space_group": "I4_1/acd", "property": "electric field gradients and quadrupole couplings", "method": {"name": "r²SCAN+rVV10", "program": "dft", "known_error": "In our tests on 74 crystals, 83 quadrupole couplings of various elements lay typically 10% from the measured ones, and within 25% four times in five, though small ones can be far off."}, "notes": ["The gradients are for atoms at rest. Vzz is the tensor's principal value of largest size. A coupling is the size of eQVzz/h, for the isotope's tabulated quadrupole moment Q (Stone, IAEA, INDC(NDS)-0833, 2021). A site's number counts its element's sites in the structure's order.", "The remaining notes are on the crystal's structure and ground state.", "The gap in r²SCAN+rVV10 is typically 20 to 30% too narrow, by our tests."], "structure": {"origin_choice": 2, "cell": {"a": 15.015, "c": 12.819}, "sites": [["Cs", "16f", 0.1164, 0.3664, 0.125], ["Pd", "8a", 0, 0.25, 0.375], ["Se", "32g", 0.0295, 0.0902, 0.8856], ["Se", "32g", 0.0953, 0.0031, 0.343]], "relaxed_in": "r²SCAN+rVV10", "starting_structure": "a calculated one from the Materials Project"}, "values": {"sites": {"Cs": {"Vzz_1e21_V_per_m2": 8.31, "asymmetry": 0.41, "Vzz_axis": "at right angles to c", "isotope": "133Cs", "quadrupole_coupling_size_MHz": 0.689, "highest_NQR_line_MHz": 0.145}, "Pd": {"Vzz_1e21_V_per_m2": null}, "Se1": {"Vzz_1e21_V_per_m2": 50.3, "asymmetry": 0.62}, "Se2": {"Vzz_1e21_V_per_m2": -55.3, "asymmetry": 0.42}}}, "ground_state": {"method": "r²SCAN+rVV10", "program": "dft", "energy_above_hull_meV_per_atom": 0, "magnetic_order": "none"}, "notes_on_the_results": {"notes": ["In 10²¹ V/m², Vzz comes out as −4.86 (asymmetry 0.00) at Pd. That isn't given as a value, since it's what is left of large parts that cancel, on which our codes have disagreed."]}, "run_times": {"this_property": ["r²SCAN+rVV10 single point with electric field gradients (44 atoms, 3×3×3 k-mesh): 57 s on 16 vCPUs (Intel Xeon)."]}}